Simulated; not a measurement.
{"formula": "Pd4InGa3", "space_group": "R3", "property": "Bader charges", "method": {"name": "r²SCAN, with Bader's analysis of the density", "program": "our DFT code", "known_error": "In our tests on over 100 crystals, our DFT code's and VASP's mean charges of an element differed by 0.01 e in the median, and by about 0.3 e at most, in perchlorates, where our DFT code's match a calculation with all the electrons."}, "notes": ["A Bader charge is not an oxidation state: in a salt it's usually smaller, and in an alloy it also counts how the atoms share the space.", "Our own script averages the atoms' charges, and gives any maximum of the density on a bond between two like atoms of a non-metal or metalloid to those atoms.", "Electrons between the atoms, as in an electride, count as an atom's unless the density has a maximum there."], "structure": {"cell": {"a": 6.992, "c": 8.841}, "sites": [["Pd", "3a", 0, 0, 0], ["Pd", "9b", 0.0127, 0.7562, 0.4649], ["In", "3a", 0, 0, 0.6968], ["Ga", "9b", 0.1079, 0.3958, 0.9042]], "relaxed_in": "r²SCAN", "starting_structure": "a calculated one from the Open Quantum Materials Database"}, "values": {"mean_charges_e": {"Pd": -0.55, "In": 0.67, "Ga": 0.51}, "mean_basin_volumes_Å3": {"Pd": 17.5, "In": 15.4, "Ga": 13.1}}, "ground_state": {"method": "r²SCAN", "program": "our DFT code", "energy_above_hull_meV_per_atom": 24, "magnetic_order": "none"}, "run_times": {"this_property": ["Our DFT code, r²SCAN single point with Bader charges (8 atoms, 686 k-points): 55 s on 4 vCPUs (AMD EPYC)."]}}